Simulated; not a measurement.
{"formula": "Ca2(O2)Cl2", "space_group": "C2/m", "property": "one free layer's structure and bands, and the energy to peel it off the crystal", "method": {"name": "r²SCAN+rVV10, with HSE06 for the gap that is marked so", "program": "dft", "known_error": "In our tests its exfoliation energies lay within the wide scatter of measurements for three crystals and 35% under the one measurement for a fourth, the gaps of 11 monolayers were on average a fifth narrower than tunnelling spectra give on a substrate (which itself narrows them), and the ionisation energies of three dichalcogenides were within 0.15 eV of the usual values on a substrate, so that with the narrow gaps their affinities came out 0.4 to 0.6 eV too large, while wide-gap BN's ionisation energy was 1.5 eV too small. Those tests were all without HSE06."}, "notes": ["Here k is in the reciprocal vectors of the layer's cell.", "The layer's values leave out spin–orbit coupling.", "The shortest contact between the crystal's layers is Cl–Cl.", "The layer was relaxed with about 14 Å of vacuum between its images, keeping its symmetry, and wasn't tested for distortions or unstable vibrations. Its cell is converged to about 0.3% by its stress, with any steps made between relaxations in fixed cells.", "The space group and the ground state are the bulk crystal's, as are the sizes of the errors in the later notes, though their warnings about the method hold for the layer too.", "The remaining notes are on the crystal's structure and ground state.", "The gap in r²SCAN+rVV10 is typically 20 to 30% too narrow, by our tests."], "caution": "Some of these results are doubtful; see the notes after them.", "structure": {"free_layer": {"layer_group_in_its_standard_setting": "c2/m11", "cell": {"a": 3.779, "b": 3.779, "gamma": 110.08}, "columns": ["element", "x", "y", "height_Å"], "atoms": [["Ca", 0.7826, 0.2174, -1.437], ["Ca", 0.2174, 0.7826, 1.437], ["O", 0.3278, 0.3278, 0.0], ["O", 0.6722, 0.6722, 0.0], ["Cl", 0.1641, 0.8359, -2.871], ["Cl", 0.8359, 0.1641, 2.871]], "relaxed_in": "r²SCAN+rVV10"}, "bulk_crystal": {"cell": {"a": 6.17, "b": 4.381, "c": 8.547, "beta": 93.36}, "sites": [["Ca", "4i", 0.2032, 0, 0.8323], ["O", "4g", 0, 0.3297, 0], ["Cl", "4i", 0.196, 0, 0.3327]], "relaxed_in": "r²SCAN+rVV10", "starting_structure": "a calculated one from the Alexandria database"}}, "values": {"exfoliation_energy_meV_per_Å2": 12.3, "exfoliation_energy_meV_per_atom": 28, "layer_band_gap_eV": 3.48, "layer_gap_is_direct": false, "layer_least_direct_gap_eV": 3.77, "layer_valence_top_at": "k = (0.5, −0.5)", "layer_conduction_bottom_at": "a point near k = (0.26, 0.26)", "layer_band_gap_hse06_eV": 5.07, "layer_ionisation_energy_eV": 7.71, "layer_electron_affinity_eV": 4.23, "layer_magnetic_order": "none", "layer_thickness_between_outermost_nuclei_Å": 5.74, "layer_strain_when_freed_percent": {"least": -1.2, "greatest": 0.4}, "layer_spacing_in_the_crystal_Å": 8.53, "shortest_contact_between_layers_Å": 3.63}, "ground_state": {"method": "r²SCAN+rVV10", "program": "dft", "energy_above_hull_meV_per_atom": 41, "magnetic_order": "none"}, "notes_on_the_results": {"notes": ["Where the edges lie is less sure than the gap, since other valleys may come close.", "In HSE06, by the DFT code, at the same positions and without spin–orbit coupling, the layer's gap is 5.07 eV, indirect by 0.28 eV. The crystal's gap in HSE06 is 5.03 eV.", "The remaining notes are on the crystal's structure and ground state.", "Learned potentials relaxed some other structures of this formula and put them higher, and DFT didn't calculate them, so one may still be lower."]}, "run_times": {"this_property": ["r²SCAN+rVV10 single point, 8 runs (6 atoms): from 7 s (144 k-points) to 14 s (36 k-points, cell with vacuum) on 4 vCPUs (Intel Xeon), summing to 91 s.", "r²SCAN+rVV10 relaxation in a fixed cell, 4 runs (6 atoms, 36 k-points, cell with vacuum): from 11 s to 16 s (both of those: 5 steps) on 4 vCPUs (Intel Xeon), summing to 55 s.", "r²SCAN+rVV10 single point with band energies, 3 runs (6 atoms, 36 k-points, cell with vacuum): from 12 s (bands at 36 k-points) to 19 s (bands at 87 k-points) on 4 vCPUs (Intel Xeon), summing to 49 s.", "HSE06 single point with band energies, 2 runs (6 atoms): 5 s (50 k-points, bands at 6 k-points) and 8 s (25 k-points, bands at 3 k-points, cell with vacuum) on 16 vCPUs (AMD EPYC).", "Together these used 16 vCPU-minutes."]}}